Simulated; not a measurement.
{"material": "amorphous Ga₀.₈Si₀.₂O₁.₁₆N₀.₂₉ on GaAs", "family": "amorphous insulators on silicon, germanium and other cubic channels", "design": {"channel": "GaAs", "host": "Ga", "guest": "Si", "share": 0.2, "nitrogen": 0.2}, "what": "band alignment of amorphous Ga₀.₈Si₀.₂O₁.₁₆N₀.₂₉ and GaAs(001), as the mean of 10 stacks", "method": "A stack is periodic, with two abrupt interfaces on GaAs(001), and has no native oxide, interlayer, hydrogen or fixed charge. Both of the channel's faces end in Ga. The insulator has just enough extra anions to take the electrons of the faces' cut bonds. The insulator was melted and quenched between the faces by the learned potential PET-MAD, with every mass set to 25 u, under restraints that keep the channel whole, its back bonds free of anions, the anions apart and the film unpolarised. Then r²SCAN relaxed it for up to about eight steps at one k-point, with the channel's inner planes held, and lined up the two sides by the potentials at their atoms. The insulator's edges are medians over 6 cells of the glass alone, which PET-MAD quenched and r²SCAN relaxed. They are from PBE0 with 1/ε∞ of exact exchange, in one snapshot of PET-MAD's zero-point and 300 K vibrations. The channel's edges are HSE06's at r²SCAN's lattice, with the valence edge raised as spin–orbit coupling raises r²SCAN's. The code is our DFT code, but for the channel's lattice and spin–orbit shift and the glass's ε∞, which are VASP's. The optical permittivity is from r²SCAN in VASP.", "check_against_measurements": {"summary": "This method failed its check, against internal photoemission from one group on 12 channels and photoemission from seven groups on silicon. Between channels, a change in the insulator's conduction edge over the channel's valence edge was 0.68 eV off (root mean square), where 0.5 was allowed and predicting no change gives 0.70. A change of insulator was 0.69 eV off for electrons, against 0.64, and 0.87 for holes, against 0.92. Without silica, both were about twice as far off as predicting no change. Against internal photoemission, the conduction edges of insulators other than silica lay 0.5 eV too low on silicon, on average, and 0.5 eV too high on germanium. Barriers for holes were 0.7 eV too high on average, and Al₂O₃'s and HfO₂'s on silicon 0.9 to 2.3 eV too high. Nine of the alloy channels weren't compared, SiGe among them. The channel's gap, which the barrier for electrons subtracts, is unchecked, as are the density, the permittivity and the bonds.", "properties": {}}, "caveats": ["The potential feels no long-range field, and it sets where the ions near the interface end up, and so the interface's dipole. Melting eight pairs again in r²SCAN moved their mean barriers by up to 0.7 eV, and the standard errors leave that out.", "A stack has a gap if r²SCAN gives it over 0.3 eV at its one k-point. The others are averaged in, and the mean is unsound if they are the majority.", "By our own rule, a cell is partly crystallised if its cations' strongest Bragg peak is over half a perfect crystal's. Glassy ones have 0.15 to 0.4 of it, and some lie between.", "The hybrid's gaps of these glasses can miss those of real films by about 2 eV either way. Silica's is 9.9 eV against a measured 8.9 (Afanas'ev and Stesmans, 2000)."], "percent_of_stacks_with_a_gap": 100.0, "channel_gap_ev": 1.231, "values": {"electron_barrier_ev": 0.278, "hole_barrier_ev": 2.839, "insulator_gap_ev": 4.349, "density_g_cm3": 4.208, "optical_permittivity": 3.296}, "standard_errors_of_sampling": {"electron_barrier_ev": 0.117, "hole_barrier_ev": 0.123, "insulator_gap_ev": 0.107, "density_g_cm3": 0.06, "optical_permittivity": 0.042}, "standard_deviation_between_stacks_ev": 0.333, "with_the_glass_edges_from": {"r2scan": {"electron_barrier_ev": -0.445, "hole_barrier_ev": 1.59}, "hse06": {"electron_barrier_ev": -0.102, "hole_barrier_ev": 2.27}, "dielectric_dependent_pbe0_at_rest": {"electron_barrier_ev": 0.396, "hole_barrier_ev": 2.984}}, "partly_crystallised_but_counted_with_the_rest": {"stacks": "0 of 10", "cells_of_the_glass": "0 of 6"}, "definitions": "The barrier for holes is the channel's valence edge less the insulator's, and that for electrons is the insulator's conduction edge less the channel's. By our own rule, the glass's valence edge passes over one filled level for every 20 anions, which in oxides usually puts it 0.2 to 0.7 eV under the highest, and with nitrogen can put it further. Its conduction edge passes over up to as many empty levels that are spread over fewer than ten atoms.", "run_times": ["r²SCAN and HSE06 on the channel's crystal in our DFT code (8 atoms): 46 s on 16 vCPUs (Intel Xeon).", "melt, quench and vibrations of the glass with PET-MAD, 6 runs (125 atoms): 1,916 to 2,799 s each on 4 vCPUs (AMD EPYC).", "r²SCAN relaxation of the glass in our DFT code, 6 runs (125 atoms): 270 to 774 s each on 16 vCPUs (AMD EPYC, Intel Xeon).", "levels of the glass in our DFT code, once with HSE06 and twice with dielectric-dependent PBE0, 6 runs (125 atoms): 382 to 780 s each on 16 vCPUs (AMD EPYC).", "melt and quench of the insulator on the channel with PET-MAD, 10 runs (258 atoms): 721 to 1,705 s each on 16 vCPUs (AMD EPYC, Intel Xeon).", "r²SCAN relaxation of the stack in our DFT code, 10 runs (258 atoms): 354 to 701 s each on 16 vCPUs (AMD EPYC, Intel Xeon)."]}